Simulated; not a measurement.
{"compound": "Dy(C9H19O4Si2)3(py)", "formula": "C32H62DyNO12Si6", "g_per_mol": 983.9, "ligands_with_charges_guessed_from_their_bond_lengths": {"C9H19O4Si2": "C[Si](C)(C)OC(=O)C=C([O-])O[Si](C)(C)C, bound by 2 O", "py": "c1ccncc1, bound by 1 N"}, "crystal": "The start is a measured structure (at 113 K, Milanov et al., 2011, doi:10.1039/c0dt00455c; COD 7014335). As it's used here, it's in C2/c and is made of molecules, with 4 C32H62DyNO12Si6 in a primitive cell.", "method": "Plane-wave PAW DFT in VASP 6.6.1, at 520 eV, without spin–orbit coupling. rev-vdW-DF2 relaxed the crystal, with its cell and in its starting symmetry unless a mode at Γ proved clearly unstable, and the free molecule. r²SCAN-D4, r²SCAN+rVV10 and, in all but the dearest crystals, PBE0-D4 are single points on those structures. The compound is taken to stay this crystal and to evaporate whole: melting, other crystal forms, the loss of a ligand and decomposition weren't calculated, so a value doesn't show that it can be sublimed. Each molecule is in a cube that keeps it over 9 Å from its images, with a dipole correction. The crystal's k-mesh is 1×1×1 for its energies, in a primitive cell of 15.1×15.1×22.3 Å, and repeats over at least 10.5 Å for its relaxation. PBE0's exact exchange is cut off at 7 Å in both phases. No larger or smaller molecule was tried in the vapour. Its vibrations weren't calculated, so it has no vapour pressure, and the crystal's stability is untested.", "known_errors": ["In a check against measurements, rev-vdW-DF2 met our marks for enthalpies and temperatures, but missed our mark for changes between like compounds. They're mostly halides, carbonyls, cyclopentadienyls and β-diketonates, with no amide or alkoxide. Some vibrations, single points and gases' shapes were redone after its first scores.", "On 69 measured crystals the enthalpy's mean error was 13% in rev-vdW-DF2, 13% in r²SCAN-D4, 19% in r²SCAN+rVV10 and 11% in PBE0-D4, with biases of +8%, +3%, +17% and +3%. Part of that is the measurements', as two of one compound differ by 13% on average, in the 39 that have several. In rev-vdW-DF2 the change between 92 like pairs was off by 14 kJ/mol (81% of its mean size), with the right sign in 40 of the 53 changes of 10 kJ/mol or more.", "On 29, the kelvins at which a measured pressure is reached were off by 8%, 12%, 8% and 12%, in that order of methods, and the pressures by a mean 1.0, 1.6, 1.0 and 1.7 powers of ten. For the 16 metal-organics, hypothetical packings included, log10 of the calculated pressure over the measured one averaged +1.2, +1.9, +0.1 and +2.4, and 9 M(acac)3's entropies of sublimation were 12 to 20% too high, which r²SCAN+rVV10's high enthalpies offset.", "Hypothetical packings were off by 24% in 25 enthalpies and 15% in 6 temperatures, in rev-vdW-DF2. The worst temperature, ZrBr4's, was off by -44%.", "A second DFT program, our DFT code, repeated 44 early crystals' static energies on the same structures. It differed by a mean 1.5% in r²SCAN+rVV10, but was always lower in rev-vdW-DF2: by 4 to 7% for compounds with carbon, and by up to 18% for halides.", "In small crystals, 680 eV (six tested) or finer grids (five) moved the static energies by 0.6% at most. Another 3 Å on the least vacuum and the mesh's least repeat (eleven) moved them by up to 0.3%, or 2% in SbI3. A larger cell for the vibrations moved six crystals' entropies by up to 1.6%, and their lowest optical modes by up to 7%, but in 39 whose first cell had forces of over 0.04 eV/Å it moved the entropy by up to 6%, and in 17 of those a low mode by 10 to 58%. ", "For a random 30 early molecules of over 35 atoms, a longer search of the gas's shapes, from another seed, gained at most 0.6 kJ/mol (0.3% of the static energy). "], "spin": {"net_unpaired_electrons": "0", "about": "No other spin of the crystal's own molecule was calculated. The 4f shell of Dy is held in the core, and isn't counted."}, "sublimation": [{"change": "Dy(C9H19O4Si2)3(py), crystal → Dy(C9H19O4Si2)3(py), gas", "static_energy_kJ_per_mol": {"rev-vdW-DF2": 210.4, "r²SCAN-D4": 186.1, "r²SCAN+rVV10": 208.6, "PBE0-D4": 192.9, "range": "24.3 kJ/mol, 12% of their mean size"}, "enthalpy_at_298_K_kJ_per_mol_guessed_as_2RT_less": {"rev-vdW-DF2": 205.4, "r²SCAN-D4": 181.2, "r²SCAN+rVV10": 203.6, "PBE0-D4": 187.9, "range": "24.2 kJ/mol, 12% of their mean size"}}], "parts_of_the_first_static_energy_kJ_per_mol": {"parting_the_rigid_molecules_in_rev-vdW-DF2": 231.5, "their_relaxing_in_the_gas_in_rev-vdW-DF2": -21.1, "the_D4_term_of_r²SCAN-D4": 133.2, "the_D4_term_of_PBE0-D4": 212.7}, "in_rev-vdW-DF2": {"mean_bonds_Å": {"measured": {"Dy–O": 2.291, "Dy–N": 2.557}, "relaxed_crystal": {"Dy–O": 2.288, "Dy–N": 2.554}, "gas": {"Dy–O": 2.284, "Dy–N": 2.549}}, "crystal": {"density_g_per_cm3": 1.355, "short_contacts_between_molecules_Å": {"O···H": 2.36, "C···C": 3.26, "C···H": 2.74}, "space_group": "C2/c", "hall_symbol": "-C 2yc", "cell_Å_and_degrees": [21.512, 21.325, 22.26, 90.0, 109.173, 90.0], "fractional_sites": "Dy 0.7243 0.5706 0.3503; Si 0.9345 0.4360 0.3798; Si 0.5776 0.4837 0.1364; Si 0.9013 0.7127 0.3224; Si 0.8168 0.5480 0.5987; Si 0.6733 0.3543 0.4156; Si 0.0640 0.2034 0.4265; O 0.8588 0.4179 0.3263; O 0.6535 0.4517 0.1756; O 0.9153 0.6704 0.3909; O 0.8635 0.5667 0.5519; O 0.6458 0.4197 0.4438; O 0.0823 0.1271 0.4490; O 0.8055 0.5023 0.3463; O 0.6844 0.5255 0.2524; O 0.8098 0.6379 0.3633; O 0.7806 0.5688 0.4579; O 0.6779 0.4837 0.3788; O 0.6432 0.6104 0.3847; N 0.6834 0.6613 0.2724; C 0.8046 0.4549 0.3113; C 0.6969 0.4734 0.2302; C 0.8670 0.6396 0.4054; C 0.8399 0.5826 0.4894; C 0.6495 0.4779 0.4205; C 0.6171 0.5880 0.4242; C 0.7531 0.4363 0.2569; C 0.8851 0.6136 0.4664; C 0.6199 0.5257 0.4449; C 0.1691 0.2682 0.1960; C 0.1915 0.2119 0.1786; C 0.1535 0.2699 0.2520; C 0.6979 0.6599 0.2180; C 0.1615 0.2157 0.2888; C 0.9310 0.4326 0.4625; C 0.9637 0.5134 0.3601; C 0.9840 0.3707 0.3622; C 0.5340 0.4998 0.1944; C 0.5870 0.5564 0.0931; C 0.0375 0.9177 0.0825; C 0.8772 0.6590 0.2517; C 0.8400 0.7755 0.3204; C 0.9844 0.7470 0.3335; C 0.8804 0.5488 0.6796; C 0.7520 0.6093 0.5886; C 0.7821 0.4670 0.5810; C 0.7642 0.3582 0.4321; C 0.1534 0.7910 0.4647; C 0.1262 0.8459 0.3289; C 0.0106 0.2262 0.4744; C 0.0169 0.2032 0.3390; C 0.1423 0.2500 0.4510; H 0.7588 0.3938 0.2321; H 0.9348 0.6218 0.4984; H 0.5957 0.5137 0.4792; H 0.1641 0.3105 0.1671; H 0.2041 0.2079 0.1351; H 0.1358 0.3131 0.2673; H 0.7149 0.6148 0.2059; H 0.1502 0.2150 0.3331; H 0.9166 0.3855 0.4738; H 0.8951 0.4668 0.4684; H 0.9795 0.4436 0.4975; H 0.9604 0.5149 0.3096; H 0.0157 0.5200 0.3894; H 0.9351 0.5526 0.3696; H 0.9813 0.3731 0.3118; H 0.9646 0.3248 0.3701; H 0.0361 0.3740 0.3918; H 0.5512 0.5432 0.2215; H 0.4805 0.5037 0.1697; H 0.5423 0.4610 0.2289; H 0.6054 0.5952 0.1270; H 0.6207 0.5504 0.0654; H 0.0385 0.0706 0.0601; H 0.0632 0.9058 0.0486; H 0.9858 0.9287 0.0554; H 0.0376 0.8757 0.1115; H 0.8350 0.6294 0.2507; H 0.9186 0.6280 0.2530; H 0.8639 0.6860 0.2069; H 0.8562 0.8029 0.3650; H 0.7916 0.7553 0.3154; H 0.8345 0.8087 0.2811; H 0.0023 0.7740 0.3780; H 0.9822 0.7789 0.2939; H 0.0209 0.7101 0.3351; H 0.9200 0.5152 0.6821; H 0.8580 0.5357 0.7158; H 0.9031 0.5955 0.6921; H 0.7220 0.6139 0.5381; H 0.7739 0.6555 0.6057; H 0.7190 0.5966 0.6155; H 0.7455 0.4635 0.5333; H 0.7578 0.4541 0.6160; H 0.8217 0.4327 0.5851; H 0.7773 0.3981 0.4073; H 0.7818 0.3146 0.4162; H 0.7907 0.3633 0.4834; H 0.1653 0.7442 0.4502; H 0.1010 0.7910 0.4606; H 0.1825 0.7975 0.5153; H 0.0739 0.8575 0.3193; H 0.1288 0.7973 0.3130; H 0.6463 0.3774 0.3006; H 0.9656 0.1972 0.4613; H 0.9959 0.2758 0.4674; H 0.0371 0.2196 0.5255; H 0.0403 0.1722 0.3132; H 0.0129 0.2504 0.3180; H 0.9665 0.1858 0.3309; H 0.1613 0.2544 0.5032; H 0.1340 0.2980 0.4315; H 0.1809 0.2276 0.4359"}, "gas": {"Dy(C9H19O4Si2)3(py)": {"search": "The learned potential OrbMol-v2 relaxed 56 shaken starts, with any groups turned, and no other isomer tried. DFT relaxed the shape that it has in the crystal's start, and the potential's lowest. The second ended lower, by 0.3 kJ/mol.", "ligand_atoms_at_bonding_distance": "Dy has 1 N and 6 O", "dipole_D": 5.71, "structure_Å": "Dy 0.243 0.254 0.256; Si 1.970 -3.364 -2.815; Si 2.159 4.374 -1.631; Si 3.065 -2.569 3.351; Si -3.760 -2.989 -0.525; Si -1.892 1.368 -4.303; Si -3.553 1.193 3.392; O 2.350 -1.726 -3.158; O 2.480 2.900 -2.444; O 1.670 -3.251 2.644; O -2.307 -3.472 0.233; O -2.756 1.491 -2.831; O -3.705 1.528 1.728; O 1.388 -1.018 -1.251; O 1.734 1.677 -0.711; O 1.032 -1.293 1.725; O -1.319 -1.441 0.202; O -0.984 1.042 -1.511; O -1.508 1.323 1.246; N 1.411 1.548 2.115; C 2.018 -0.717 -2.322; C 2.178 1.692 -1.913; C 0.793 -2.541 1.891; C -1.290 -2.654 0.593; C -2.219 1.343 -1.598; C -2.708 1.452 0.813; C 2.389 0.576 -2.730; C -0.293 -3.258 1.381; C -3.112 1.521 -0.525; C 2.822 2.711 4.228; C 1.430 2.646 4.253; C 3.496 2.184 3.127; C 0.766 2.054 3.181; C 2.754 1.617 2.094; C 0.116 -3.604 -2.784; C 2.787 -3.900 -1.220; C 2.733 -4.238 -4.282; C 0.411 4.458 -0.963; C 3.427 4.618 -0.275; C 2.403 5.615 -3.008; C 4.218 -1.926 2.022; C 2.571 -1.259 4.594; C 3.831 -4.038 4.218; C -4.703 -1.851 0.621; C -3.438 -2.203 -2.188; C -4.648 -4.624 -0.723; C -1.095 -0.311 -4.495; C -3.261 1.603 -5.555; C -0.636 2.749 -4.422; C -5.321 0.847 3.891; C -2.925 2.736 4.255; C -2.484 -0.312 3.713; H 2.850 0.711 -3.706; H -0.387 -4.312 1.627; H -4.161 1.701 -0.743; H 3.374 3.165 5.053; H 0.857 3.045 5.091; H 4.585 2.213 3.059; H -0.321 1.979 3.147; H 3.242 1.213 1.204; H -0.331 -3.345 -3.757; H -0.348 -2.976 -2.011; H -0.130 -4.657 -2.564; H 3.840 -3.576 -1.191; H 2.771 -4.999 -1.134; H 2.267 -3.480 -0.348; H 3.822 -4.080 -4.318; H 2.307 -3.868 -5.227; H 2.550 -5.323 -4.229; H 0.318 3.936 0.001; H 0.117 5.512 -0.818; H -0.309 4.001 -1.659; H 3.279 3.892 0.538; H 4.451 4.501 -0.663; H 3.342 5.630 0.153; H 3.409 5.530 -3.447; H 2.280 6.645 -2.637; H 1.669 5.455 -3.813; H 3.719 -1.185 1.381; H 4.562 -2.751 1.379; H 5.109 -1.457 2.474; H 1.897 -1.687 5.353; H 2.052 -0.422 4.108; H 3.457 -0.862 5.118; H 3.149 -4.451 4.977; H 4.767 -3.751 4.723; H 4.065 -4.840 3.501; H -4.787 -2.290 1.629; H -5.725 -1.689 0.240; H -4.217 -0.869 0.700; H -2.912 -2.900 -2.860; H -2.825 -1.298 -2.079; H -4.390 -1.919 -2.667; H -4.058 -5.319 -1.340; H -5.624 -4.481 -1.213; H -4.824 -5.103 0.252; H -0.382 -0.504 -3.682; H -0.544 -0.356 -5.450; H -1.848 -1.114 -4.499; H -2.867 1.545 -6.583; H -3.749 2.583 -5.434; H -4.032 0.825 -5.445; H -1.086 3.720 -4.160; H -0.259 2.824 -5.455; H 0.225 2.569 -3.763; H -5.979 1.687 3.619; H -5.400 0.691 4.979; H -5.700 -0.057 3.389; H -2.014 3.131 3.782; H -2.703 2.533 5.316; H -3.686 3.531 4.218; H -2.717 -1.116 2.997; H -2.686 -0.698 4.727; H -1.407 -0.104 3.633"}}}, "doubts": ["Some of these results are doubtful; see the notes after them."], "notes_on_the_results": {"doubts": ["The crystal wasn't fully relaxed, and has a force of 0.03 eV/Å."]}, "run_times": ["r²SCAN single point on a molecule, to choose its spin, in VASP (114 atoms): 180 s on 32 vCPUs (AMD EPYC).", "rev-vdW-DF2 relaxation of a crystal and its cell in VASP, 2 runs (456 atoms): 3,432 to 10,895 s each on 32 vCPUs (AMD EPYC).", "single points on a crystal, up to r²SCAN+rVV10, in VASP (456 atoms): 3,081 s on 32 vCPUs (Intel Xeon).", "single points on a crystal, up to PBE0, in VASP (456 atoms): 7,992 s on 32 vCPUs (AMD EPYC).", "rev-vdW-DF2 single point on a molecule in its crystal's shape, in VASP (114 atoms): 531 s on 32 vCPUs (Intel Xeon).", "a search of a molecule's shapes, with the learned potential OrbMol-v2 (114 atoms): 1,166 s on 8 vCPUs (AMD EPYC).", "rev-vdW-DF2 relaxation of a molecule in VASP, 2 runs (114 atoms): 6,187 to 6,439 s each on 32 vCPUs (Intel Xeon).", "single points on a molecule, up to r²SCAN+rVV10, in VASP (114 atoms): 917 s on 32 vCPUs (AMD EPYC).", "single points on a molecule, up to PBE0, in VASP (114 atoms): 3,695 s on 32 vCPUs (Intel Xeon)."]}